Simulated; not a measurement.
{"series": "Ir(CH2CHCHCH2)*, on the clean faces of conductors", "what_changes": "the face", "about": "These values are gathered from the members' own records, and the series may have further members that aren't given here. A pair of members is compared in the methods that have both. The methods disagree on it if two put it in opposite orders, each by more than any stated margin, and it's otherwise too close to tell if one is within that margin. Signs are counted likewise. A percentage is null where the mean size is within the margin. Agreement between methods doesn't show that they're right.", "quantities": [{"quantity": "the energy of Ir(solid) + 4 CH4(g) → Ir(CH2CHCHCH2)* + 5 H2(g), in eV", "methods_and_checks": ["Plane-wave PAW DFT. rev-vdW-DF2 made the structures and vibrations, from starts that learned potentials proposed, and r²SCAN+rVV10, optB88-vdW and RPBE are single points on those structures. optB88-vdW is close kin to rev-vdW-DF2, so their agreement shows little, and RPBE has no dispersion, so it binds large fragments too weakly. A star marks what is adsorbed. Each fragment is alone in its cell on a clean face, where a film that grows is crowded and rough. Energies are electronic, with no zero-point energy unless they say so. Against 9 binding energies of H, O and small molecules on Ru, Rh and Ir, derived from measurements, the mean absolute error was 0.33 eV (29% of the mean size) in rev-vdW-DF2, 0.49 (43%) in r²SCAN+rVV10, 0.33 (29%) in optB88-vdW and 0.29 (25%) in RPBE. In rev-vdW-DF2, all of them were too strong. RPBE's error is mostly that of NH₃ and two alkanes, which it binds too weakly or not at all. In rev-vdW-DF2, 7 differences between them of over 0.2 eV (0.61 on average) were 25% off, and 100% had the right sign. So rev-vdW-DF2 missed our pass mark (0.2 eV and 25%, with differences under 50% off and 85% right in sign). Trends between faces are barely tested. No measured case had a halogen, a precursor or a large ligand, or was on Mo or a compound. In all 26 whole reactions that were checked against tabulated enthalpies (of metal halides, carbonyls and RuO₄), all four methods put the way from the gaseous precursor to the film too far uphill, by a mean 1.6 to 1.9 eV a molecule (47% to 57% of the mean size). Their spread doesn't show this error, and how it's shared among the steps is unknown."], "members": [{"member": "Ir(100)", "rev-vdW-DF2": 2.6, "r²SCAN+rVV10": 2.79, "optB88-vdW": 2.57, "RPBE": 3.94}, {"member": "Ir(111)", "rev-vdW-DF2": 3.75, "r²SCAN+rVV10": 4.04, "optB88-vdW": 3.68, "RPBE": 4.73}, {"member": "Ir(211)", "rev-vdW-DF2": 1.96, "r²SCAN+rVV10": 2.08, "optB88-vdW": 1.99, "RPBE": 3.32}], "agreement": {"margin": 0.05, "all methods but RPBE": {"on_each_member's_sign": {"agree": 3, "disagree": 0}, "on_each_pair's_order": {"agree": 3, "disagree": 0}}, "all methods": {"on_each_member's_sign": {"agree": 3, "disagree": 0}, "on_each_pair's_order": {"agree": 3, "disagree": 0}}, "r²SCAN+rVV10 against rev-vdW-DF2": {"on_each_member's_sign": {"agree": 3, "disagree": 0}, "on_each_pair's_order": {"agree": 3, "disagree": 0}, "mean_difference": 0.2, "mean_absolute_difference_as_percent_of_the_mean_size": 7.2, "mean_absolute_difference_in_changes_between_members_as_percent_of_their_mean_size": 9.5}, "optB88-vdW against rev-vdW-DF2": {"on_each_member's_sign": {"agree": 3, "disagree": 0}, "on_each_pair's_order": {"agree": 3, "disagree": 0}, "mean_difference": -0.0233, "mean_absolute_difference_as_percent_of_the_mean_size": 1.6, "mean_absolute_difference_in_changes_between_members_as_percent_of_their_mean_size": 5.6}, "RPBE against rev-vdW-DF2": {"on_each_member's_sign": {"agree": 3, "disagree": 0}, "on_each_pair's_order": {"agree": 3, "disagree": 0}, "mean_difference": 1.23, "mean_absolute_difference_as_percent_of_the_mean_size": 44.3, "mean_absolute_difference_in_changes_between_members_as_percent_of_their_mean_size": 21.2}}}]}